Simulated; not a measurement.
{"formula": "GeSe", "space_group": "Pnma", "property": "a dopant's or impurity's charge states, levels and formation energy", "of": {"defect": "Cu on Ge's site"}, "series": ["Guests on Ge's site in GeSe (Pnma)", "Cu on Ge's site in different crystals"], "results": {"r²SCAN+rVV10": {"method": {"name": "r²SCAN+rVV10 supercell at one k-point, searched from several starting structures in PBEsol, corrected for its size, and set against HSE06's band edges, with the energies of the states that are stable or nearly so from a larger supercell of 96 atoms at four k-points", "program": "VASP 6.6.1 for the supercells and the alignment of the band edges, and our DFT code for the host's permittivities, gap in HSE06 and competing phases, with our own scripts for the search, the relaxations and the size correction", "known_error": "As it's run here, against 45 measured levels of 3d metals on a site (19 in Si or Ge), this method was 0.21 eV off on average, or 17% of the gap (101% at worst), and mostly too high, where guessing mid-gap is 24% off. Any that it didn't find in the gap (8) count as at its edge. That missed our pass mark, since it often mistook the change from one guest to another. As it's run here, 30 levels of 3d metals were 0.19 eV from measured ones on average, or 22% of their mean depth, and mostly too high. Any that it didn't find in the gap (1) count as at its edge. The tests of the method as it's run here weren't blind: the calculation, and our rules for which values count, were refined after results on those cases had been seen, though nothing was fitted to them. With earlier builds and no larger supercell, a blind test passed our mark on 28 levels of Ti to Cu, nearly all in tetrahedral semiconductors, whose depths were 0.18 eV from measured ones on average (21% of the mean depth), though both in gaps of over 3.5 eV were 0.8 eV too high. Formation energies were checked only for 8 interstitial 3d metals in Si, and were 0.43 eV (16%) from measured ones on average, and mostly too low.", "formation_energies": "They are VASP's, all raised by 0.02 eV, which is our DFT code's difference from it on single points at a charge of −1, each with its own elements. That is because VASP's PAW files here are lighter."}, "values": {"host_band_gap_in_HSE06_eV": 1.36, "stable_charges": [0, -1], "transition_levels": [{"charges": "0/-1", "rests_on": "a hydrogen-like model with r²SCAN's band mass", "above_valence_band_eV": 0.04, "below_conduction_band_eV": 1.31, "kind": "shallow acceptor"}], "formation_energy_with_fermi_level_at_valence_band_top_eV": {"0": 1.08, "-1": 1.12, "-2": 2.87, "-3": 3.93}, "formation_energy_with_fermi_level_in_mid_gap_eV": 0.44, "growth_for_these_energies": {"favours_the_defect": "most", "chemical_potentials_from_elements_at_0_K_eV": {"Cu": -0.21, "Ge": 0.0}, "in_equilibrium_with": ["the phases into which the crystal would decompose, in its place", "elemental Ge", "solid GeSe₂ from the Materials Project", "solid Cu₅Ge₂Se₇ (structure by analogy)"]}}, "bader_charges": {"method": "Bader's partition of r²SCAN+rVV10's density in our DFT code, on VASP's structures and spins, in units of e. They are usually much smaller than formal charges.", "by_the_cell's_charge": {"−1": {"guest": 0.37, "atom_that_it_replaces": 0.69, "nearest_neighbours": [{"element": "Se", "count": 3, "mean_charge": -0.72, "in_the_perfect_crystal": -0.69}]}}}, "second_code": {"method": "Our DFT code repeated the stable states in r²SCAN+rVV10 as single points on VASP's structures and spins, with its own PAW files and its own energies of the elements. It then searched each for a lower electronic state, with the spin free and the atoms held. The structures, the band edges, any change in a larger supercell and any hydrogen-like estimate are taken from the first calculation, so those aren't checked.", "formation_energy_from_the_elements_in_mid_gap": {"VASP_eV": 0.21, "dft_eV": 0.23, "difference_as_percent": 10.8}, "search_by_charge": {"−1": "It found no state more than 0.05 eV lower."}}}, "HSE06": {"method": {"name": "HSE06 supercell at one k-point, with the atoms relaxed from where r²SCAN+rVV10 left them after a search in PBEsol, and corrected for its size, with r²SCAN+rVV10's changes of energy in a larger supercell of 96 atoms at four k-points", "program": "Our DFT code, after the semilocal runs in VASP 6.6.1, with our own scripts for the search, the relaxations and the size correction", "known_error": "As it's run here, against 45 measured levels of 3d metals on a site (19 in Si or Ge), this method was 0.18 eV off on average, or 16% of the gap (101% at worst), where guessing mid-gap is 24% off. Any that it didn't find in the gap (7) count as at its edge. That missed our pass mark, since it often mistook the change from one guest to another. As it's run here, 30 levels of 3d metals were 0.18 eV from measured ones on average, or 21% of their mean depth. Any that it didn't find in the gap (5) count as at its edge. The tests of the method as it's run here weren't blind: the calculation, and our rules for which values count, were refined after results on those cases had been seen, though nothing was fitted to them."}, "values": {"host_band_gap_eV": 1.37, "stable_charges": [0, -1], "transition_levels": [{"charges": "0/-1", "above_valence_band_eV": 0.09, "below_conduction_band_eV": 1.28, "doubt": "Its hole may be widely spread, which in so small a cell makes it too deep"}]}}, "DD-RSH-CAM": {"method": {"name": "DD-RSH-CAM supercell at one k-point, with the atoms relaxed from where r²SCAN+rVV10 left them after a search in PBEsol, and corrected for its size, with r²SCAN+rVV10's changes of energy in a larger supercell of 96 atoms at four k-points", "program": "Our DFT code, after the semilocal runs in VASP 6.6.1, with our own scripts for the search, the relaxations and the size correction", "known_error": "As it's run here, against 42 measured levels of 3d metals on a site (19 in Si or Ge), this method was 0.23 eV off on average, or 19% of the gap (89% at worst), where guessing mid-gap is 24% off. Any that it didn't find in the gap (7) count as at its edge. That missed our pass mark, since it often mistook the change from one guest to another. It gave no value for 3 more. As it's run here, 27 levels of 3d metals were 0.44 eV from measured ones on average, or 51% of their mean depth. We count that as a miss. Any that it didn't find in the gap (7) count as at its edge. It gave no value for 3 more, which may be the harder ones. The tests of the method as it's run here weren't blind: the calculation, and our rules for which values count, were refined after results on those cases had been seen, though nothing was fitted to them."}, "values": {"host_band_gap_eV": 1.31, "stable_charges": [0, -1], "transition_levels": [{"charges": "0/-1", "above_valence_band_eV": 0.09, "below_conduction_band_eV": 1.22, "doubt": "Its hole may be widely spread, which in so small a cell makes it too deep"}]}}}, "formation_energy_from_the_elements_in_mid_gap": {"about": "The guest comes from its element at 0 K, and any atom that it replaces returns to its own, so no compound limits their chemical potentials. The Fermi level is in the middle of HSE06's gap, and each method has its own lowest charge there. The elements have r²SCAN's structures and magnetic orders in each method, but for weak moments and moves worth under 0.05 eV, and any change that r²SCAN found in a larger supercell is added in each. Unless it's noted otherwise, the r²SCAN and rev-vdW-DF2 values are VASP's, shifted by our DFT code's difference from it on single points in r²SCAN. The HSE06 value comes from the same code and supercells as its levels, with no dispersion forces. The rev-vdW-DF2 value comes from single points in VASP on r²SCAN's structures and spins, at each charge within 0.5 eV of the lowest in r²SCAN. HSE06's and rev-vdW-DF2's formation energies haven't been checked against measurements.", "r²SCAN+rVV10": {"program": "VASP, shifted towards our DFT code", "charge": -1, "energy_eV": 0.23}, "HSE06": {"program": "our DFT code", "charge": -1, "energy_eV": -0.06, "by_charge_with_fermi_level_at_valence_band_top_eV": {"0": 0.54, "−1": 0.62}}, "rev-vdW-DF2": {"program": "VASP, shifted towards our DFT code", "charge": -1, "energy_eV": 0.52}, "agreement": {"on_the_sign": "too near zero to tell", "spread_eV": 0.58, "spread_as_percent_of_the_mean_size": 215}}, "explaining_quantities": {"about": "These are for the first supercell, and the charges that came out stable, except those whose energy is only an estimate. Each functional relaxes from the last one's structure, and stops once it's predicted to gain under 8 meV more (16 in r²SCAN, after its first step), so distances may be a few hundredths of an Å off its own minimum, or still the last one's. One k-point can split bonds that should be equal, by as much as 6% for a soft centre in a narrow gap, and so a splitting of that size doesn't show a real distortion. A guest's move off its site may be false too. Orbitals are Kohn–Sham ones at the supercell's one k-point, which misses the band edges, and count from that functional's own valence-band top with no correction for the cell's charge, so they aren't transition levels. The nearest atoms needn't all be bonded.", "host_band_edges_on_r²SCAN+rVV10's_structure_with_the_mean_potentials_aligned": {"r²SCAN+rVV10": {"valence_band_top_eV": 0.0, "conduction_band_bottom_eV": 1.02}, "HSE06": {"valence_band_top_eV": -0.15, "conduction_band_bottom_eV": 1.21}}, "host_static_permittivity_in_r²SCAN_principal_values": [16.9, 17.6, 22.3], "r²SCAN+rVV10": {"moments_and_shares": "within VASP's atomic spheres", "nearest_atoms_of_the_replaced_atom_Å": {"Se": [2.54, 2.55, 2.56]}, "by_charge": {"-1": {"nearest_atoms_Å": {"Se": [2.34]}, "guest_off_its_site_Å": 1.01, "largest_move_of_a_host_atom_Å": 0.23, "the_cell's_moment_μB": 0, "highest_filled_orbital": {"eV": 0.02, "percent_on_the_guest": 25}, "lowest_empty_orbital": {"eV": 1.43, "percent_on_the_guest": 1}}}}, "HSE06": {"moments_and_shares": "Hirshfeld's and Voronoi's, in our DFT code", "nearest_atoms_of_the_replaced_atom_Å": {"Se": [2.53, 2.55, 2.56]}, "by_charge": {"0": {"nearest_atoms_Å": {"Se": [2.36]}, "guest_off_its_site_Å": 0.86, "largest_move_of_a_host_atom_Å": 0.17, "the_cell's_moment_μB": 1, "moment_on_the_guest_μB": 0.14, "highest_filled_orbital": {"eV": -0.11, "percent_on_the_guest": 4}, "lowest_empty_orbital": {"eV": 0.3, "percent_on_the_guest": 13}}, "-1": {"nearest_atoms_Å": {"Se": [2.35]}, "guest_off_its_site_Å": 0.96, "largest_move_of_a_host_atom_Å": 0.24, "the_cell's_moment_μB": 0, "highest_filled_orbital": {"eV": -0.07, "percent_on_the_guest": 7}, "lowest_empty_orbital": {"eV": 1.78, "percent_on_the_guest": 1}}}}, "DD-RSH-CAM": {"moments_and_shares": "Hirshfeld's and Voronoi's, in our DFT code", "nearest_atoms_of_the_replaced_atom_Å": {"Se": [2.54, 2.56, 2.56]}, "by_charge": {"0": {"nearest_atoms_Å": {"Se": [2.4]}, "guest_off_its_site_Å": 0.8, "largest_move_of_a_host_atom_Å": 0.2, "the_cell's_moment_μB": 1, "moment_on_the_guest_μB": 0.06, "highest_filled_orbital": {"eV": -0.08, "percent_on_the_guest": 2}, "lowest_empty_orbital": {"eV": 0.33, "percent_on_the_guest": 6}}, "-1": {"nearest_atoms_Å": {"Se": [2.38, 2.4]}, "guest_off_its_site_Å": 0.91, "largest_move_of_a_host_atom_Å": 0.26, "the_cell's_moment_μB": 0, "highest_filled_orbital": {"eV": -0.08, "percent_on_the_guest": 3}, "lowest_empty_orbital": {"eV": 1.72, "percent_on_the_guest": 0}}}}}, "structure": {"host": {"relaxed_in": "r²SCAN+rVV10", "relaxed_by": "our DFT code", "cell": {"a": 10.967, "b": 3.797, "c": 4.549}, "sites": [["Ge", "4c", 0.1245, 0.25, 0.1161], ["Se", "4c", 0.3517, 0.25, 0.9891]], "starting_structure": "a measured one from the Crystallography Open Database"}, "defect_in_r²SCAN+rVV10": {"supercell_vectors_Å": [[0.0, -3.797, -9.098], [0.0, -11.391, 0.0], [-10.967, 0.0, -4.549]], "the_16_nearest_atoms_from_the_guest_by_charge_Å": {"-1": [["Se", 1.85, 0.03, -1.37], ["Se", -0.59, -1.95, 1.13], ["Se", -0.53, 1.98, 1.13], ["Ge", 1.9, -1.89, 1.62], ["Ge", 1.92, 1.97, 1.66], ["Se", 1.68, 0.02, 3.31], ["Ge", -0.75, 3.78, -0.59], ["Ge", -0.8, -3.77, -0.59], ["Se", -0.48, 1.9, -3.44], ["Se", -3.8, -0.04, 1.19], ["Se", -0.43, -1.88, -3.49], ["Ge", -0.76, 0.01, 3.93], ["Ge", 2.06, -1.88, -2.95], ["Ge", 2.03, 1.96, -2.95], ["Ge", -3.47, 1.85, -1.64], ["Se", 1.66, -3.74, -1.21]]}}}, "notes": {"on all the methods": ["Charges from +1 to −3 were calculated, in a supercell of 48 atoms whose images lie 9.9 Å apart. There, at one mean-value k-point, away from Γ, VASP relaxed 75 defect structures with PBEsol, and then, with r²SCAN+rVV10, the best at each charge that the defect held. A relaxation stops, often at its first step in the second functional, once it is predicted to gain under 4 meV more in the first or 8 meV in the second (16 after its first step), and that gain is counted. One that runs out of steps may have up to 50 meV left. The size correction (after Kumagai and Oba) uses a static permittivity of 17 to 22 by axis. Of the structures in PBEsol, 44 began from random distortions, at charges of +1, 0, −1, −2 and −3, and eight of these came to no usable end. Where PBEsol left other forms near the best there, the lowest few were relaxed in r²SCAN+rVV10 too. Last, ten in PBEsol began from the best structure of a nearby charge. That stage found no clearly lower state that is counted. Since the first supercell's size can decide between close structures, six more of them, at charges of +1, 0 and −3, were relaxed in r²SCAN+rVV10 in a larger one too. No clearly lower state came of that.", "Only the nearest neighbours are listed, so longer bonds may be left out.", "Every value leaves out spin–orbit coupling, which in r²SCAN+rVV10 narrows the host's gap by 0.02 eV (2%).", "The host was relaxed with its symmetry kept. On a coarser k-mesh that both codes took, VASP's gap with the supercell's PAW files differs from our DFT code's in HSE06 by −0.004 eV (−0.3%), and in DD-RSH-CAM by +0.037 eV (+2.8%).", "DD-RSH-CAM's share of exact exchange comes from the electronic permittivity in r²SCAN, and wasn't made self-consistent. Fitted to the screening in the random-phase approximation on r²SCAN's bands, its inverse range is 1.23 Å⁻¹.", "The search can still miss a lower structure. In 91 settled defects of a random sample, twelve further random starting structures at each charge that they held lowered the least energy at some Fermi level by over 0.1 eV in 11, in r²SCAN's first supercell. The median of those falls was 0.4 eV (17% of the gap), and the largest 1.9 eV. Counting unstable charges too, 27 of 424 states fell by over 0.1 eV. This record's values include no such further random structures.", "To scale any error here, 0.1 eV is 7.4% of this crystal's gap in HSE06. The tests and other runs of ours that the methods' notes cite mostly used earlier builds of the programs."], "on r²SCAN+rVV10": ["Aligned by the mean electrostatic potential, HSE06's valence-band top lies 0.15 eV below r²SCAN+rVV10's, and its conduction-band bottom 0.19 eV above r²SCAN+rVV10's, whose gap is 1.02 eV with the supercell's settings. Unless it is said below, a deep level stays put while those edges move, so its depth changes by that edge's shift.", "With r²SCAN+rVV10, VASP also relaxed the states that are stable or nearly so in a larger supercell, of 96 atoms whose images lie 14.2 Å apart, and corrected them likewise. That changed their energies by +0.11 eV at +1, +0.11 eV at 0, −0.01 eV at −1, +0.17 eV at −2 and +0.35 eV at −3. In that cell they and the perfect crystal were last relaxed with four k-points in place of one, which by itself changed their energies by up to 0.03 eV, except that a state with a trapped or a widely spread carrier kept one, and takes that change from a state without it. The results include those changes, while the structures are the first cell's. Any other charge takes the change of the nearest one that was repeated. Counting from the valence-band top, the first cell alone gave (0/−1) at 0.15 eV; (−1/−3) at 1.23 eV.", "The level (0/−1) is shallow: no deeper state of its hole was found by a search that began in PBEsol, and a hydrogen-like model with a calculated band mass of 1.2 free-electron masses binds it by roughly 0.044 eV.", "At a charge of −1, it has 3 Se at 2.30 to 2.34 Å, where Ge had 3 Se at 2.56 Å, and lies 1.0 Å off the site.", "At a charge of −3 it or the atoms near it can rearrange, but the best such structure that was found misses being stable by 0.10 eV where it comes nearest: it has 2 Ge at 2.45 Å and 3 Se at 2.56 Å, where Ge had 3 Se at 2.56 Å, and lies 0.4 Å off the site, and 2 Ge atoms have moved 0.9 to 1.0 Å towards the defect's site.", "These energies put the crystal 12 meV per atom above its competing phases of other formulas, which is within the functional's error, so it is taken as level with them, which narrows the chemical potentials' range or fixes them.", "Where Cu has a partly filled d or f shell, its levels are less sure, since r²SCAN misplaces such a shell.", "With the Fermi level at the valence-band top, the formation energy is 1.18 eV at a charge of +1. By these runs that charge is never stable, and in a larger cell the defect may not keep it.", "With the Fermi level less than 0.23 eV below the conduction-band bottom its energy is below zero, so it would form until it had pushed the Fermi level back.", "The chemical potentials rest on energies at 0 K in r²SCAN+rVV10, by our DFT code, of the elements, the host and any competing phases, each relaxed within its symmetry and searched for lower magnetic states in small cells. Those phases were picked from lists of known and predicted crystals by earlier calculations and learned potentials' estimates, so one may have been missed. Unmeasured cells that seem to be only the host with a little of the guest weren't counted.", "The potentials depend on a compound of which our lists have no measured structure. If it isn't really so stable, the defect would usually cost less."], "on HSE06": ["Our DFT code then relaxed the perfect cell and five of the defect's structures in HSE06, on the same lattice but without dispersion forces. The perfect cell's atoms moved by up to 0.01 Å, which gained 0.01 eV, and the defect's structures were given the same moves beforehand. The valence-band top and the gap of 1.37 eV are HSE06's by our DFT code for the crystal's own cell, whose atoms were relaxed likewise, but on a k-mesh and with its symmetry kept. That widened the gap by 0.01 eV.", "A carrier is widely spread in the hybrid. In so small a cell such a hole's exchange with itself and the size correction tend to make its level too deep, and it may really be shallow.", "At each structure's end our DFT code searched for a lower electronic state, with the net spin free. The atoms were held in that search, so it can miss a state that is lower only once they have moved. For the states that count it found none more than 0.03 eV lower.", "With r²SCAN+rVV10, VASP also relaxed the states that are stable or nearly so in a larger supercell, of 96 atoms whose images lie 14.2 Å apart, and corrected them likewise. That changed their energies by +0.11 eV at +1, +0.11 eV at 0, −0.01 eV at −1, +0.17 eV at −2 and +0.35 eV at −3. In that cell they and the perfect crystal were last relaxed with four k-points in place of one, which by itself changed their energies by up to 0.03 eV, except that a state with a trapped or a widely spread carrier kept one, and takes that change from a state without it. HSE06 wasn't run in that cell, and its energies at those charges are given the same changes. Any other charge takes the change of the nearest one that was repeated.", "As the Fermi level rises through the gap, the defect's charge goes from 0 to −1. (0/−1) lies 0.09 eV above the valence-band top and 1.28 eV below the conduction-band bottom. No positive state was found to be stable in the gap (though the crossing (+1/0) lies only 0.01 eV inside the valence band).", "Counting from the valence-band top, the study from r²SCAN+rVV10's energies, in HSE06's gap of 1.36 eV on r²SCAN's structure, has (0/−1) shallow, about 0.044 eV from the valence-band top by a hydrogen-like model.", "At a charge of −3 it can rearrange, but the best such structure that was found misses being stable by 0.43 eV where it comes nearest: it has 2 Ge at 2.48 Å and 3 Se at 2.56 Å, where Ge had 3 Se at 2.55 Å, and lies 0.4 Å off the site, and 2 Ge atoms have moved 0.9 to 1.0 Å towards the defect's site.", "The defect's own relaxation in HSE06 gained 0.03 eV at +1, 0.03 eV at 0, 0.04 eV at −1, 0.04 eV at −2 and 0.03 eV at −3. At a charge of 0 a carrier has a wide orbital, which in so small a cell gains up to 0.12 eV too much by exchange with itself, so it may be bound that much less.", "Where Cu has a partly filled d or f shell, its levels are less sure, since its starting structures and spins come from semilocal functionals, and a hybrid too can misplace such a shell."], "on DD-RSH-CAM": ["Our DFT code then relaxed the perfect cell and five of the defect's structures in DD-RSH-CAM, on the same lattice but without dispersion forces. The perfect cell's atoms moved by up to 0.01 Å, which gained 0.01 eV, and the defect's structures were given the same moves beforehand. The valence-band top and the gap of 1.31 eV are DD-RSH-CAM's by our DFT code for the crystal's own cell, whose atoms were relaxed likewise, but on a k-mesh and with its symmetry kept. That hardly changed the gap. DD-RSH-CAM's share of exact exchange falls from 100% at short range to 8% at long range, which is the inverse of the crystal's electronic permittivity, and is half way between at 0.4 Å.", "A carrier is widely spread in the hybrid. In so small a cell such a hole's exchange with itself and the size correction tend to make its level too deep, and it may really be shallow.", "At each structure's end our DFT code searched for a lower electronic state, with the net spin free. The atoms were held in that search, so it can miss a state that is lower only once they have moved. For the states that count it found none more than 0.03 eV lower.", "With r²SCAN+rVV10, VASP also relaxed the states that are stable or nearly so in a larger supercell, of 96 atoms whose images lie 14.2 Å apart, and corrected them likewise. That changed their energies by +0.11 eV at +1, +0.11 eV at 0, −0.01 eV at −1, +0.17 eV at −2 and +0.35 eV at −3. In that cell they and the perfect crystal were last relaxed with four k-points in place of one, which by itself changed their energies by up to 0.03 eV, except that a state with a trapped or a widely spread carrier kept one, and takes that change from a state without it. DD-RSH-CAM wasn't run in that cell, and its energies at those charges are given the same changes. Any other charge takes the change of the nearest one that was repeated.", "As the Fermi level rises through the gap, the defect's charge goes from 0 to −1. (0/−1) lies 0.09 eV above the valence-band top and 1.22 eV below the conduction-band bottom. No positive state was found to be stable in the gap.", "Counting from the valence-band top, the study from r²SCAN+rVV10's energies, in HSE06's gap of 1.4 eV, has (0/−1) shallow, about 0.044 eV from the valence-band top by a hydrogen-like model.", "At a charge of −3 it can rearrange, but the best such structure that was found misses being stable by 0.56 eV where it comes nearest: it has 2 Ge at 2.54 Å and 3 Se at 2.59 Å, where Ge had 3 Se at 2.56 Å, and lies 0.4 Å off the site, and 2 Ge atoms have moved 0.8 to 0.9 Å towards the defect's site.", "In DD-RSH-CAM some of the charge is in a band at a charge of +1, so that state is left out.", "The defect's own relaxation in DD-RSH-CAM gained 0.07 eV at 0, 0.08 eV at −1, 0.09 eV at −2 and 0.07 eV at −3. At a charge of 0 a carrier has a wide orbital, which in so small a cell gains up to 0.14 eV too much by exchange with itself, so it may be bound that much less.", "Where Cu has a partly filled d or f shell, its levels are less sure, since its starting structures and spins come from semilocal functionals, and a hybrid too can misplace such a shell.", "These further numbers aren't settled. A state at a charge of +1 isn't counted, since some of the charge is in a band. If it is counted, then by DD-RSH-CAM's own states, at +1, 0, −1, −2 and −3, (+1/0) lies 0.06 eV above the valence-band top. The energy of so spread a hole depends on the cell. At its one k-point, the perfect crystal's highest filled level lies 0.15 eV below the valence-band top, and the hole gains up to 0.14 eV by exchange with itself."]}, "run_times": ["HSE06 single point, with a search for lower states, in our DFT code (48 atoms): 456 s on 8 vCPUs (Intel Xeon).", "HSE06 relaxation, with a search for lower states, in our DFT code, 6 runs (48 atoms): 280 to 969 s each on 8 vCPUs (AMD EPYC, Intel Xeon).", "HSE06 band edges of the host in our DFT code, 2 runs (8 atoms): 19 to 24 s each on 16 vCPUs (Intel Xeon).", "HSE06 relaxation of the host's own cell in our DFT code (8 atoms): 38 s on 8 vCPUs (Intel Xeon).", "DD-RSH-CAM single point, with a search for lower states, in our DFT code (48 atoms): 452 s on 8 vCPUs (Intel Xeon).", "DD-RSH-CAM relaxation, with a search for lower states, in our DFT code, 6 runs (48 atoms): 173 to 2,547 s each on 8 vCPUs (AMD EPYC, Intel Xeon).", "DD-RSH-CAM band edges of the host in our DFT code, 2 runs (8 atoms): 24 to 37 s each on 16 vCPUs (Intel Xeon).", "DD-RSH-CAM relaxation of the host's own cell in our DFT code (8 atoms): 96 s on 8 vCPUs (Intel Xeon).", "HSE06 single point of a reference in our DFT code, 2 runs (1 to 2 atoms): 14 to 18 s each on 8 vCPUs (AMD EPYC).", "r²SCAN+rVV10 single point, with a search for lower states, in our DFT code, 2 runs (48 atoms): 36 to 53 s each on 8 vCPUs (AMD EPYC, Intel Xeon).", "r²SCAN+rVV10 single point of a reference in our DFT code, 2 runs (1 to 2 atoms): 3 s each on 8 vCPUs (AMD EPYC)."]}